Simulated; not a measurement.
{"formula": "Ti2Nb3Ru", "space_group": "P6_3/mmc", "property": "relaxed structure and formation energy", "method": {"name": "r²SCAN", "program": "dft", "known_error": "On alloys and other crystals with few anions or none in our tests, it missed measured formation enthalpies by 0.05 eV per atom and volumes by 1.5% on average."}, "notes": ["A learned potential took the relaxation's first steps, and DFT finished it. No distortion of lower symmetry was looked for, except any that an order of spins or orbitals brings, so the crystal may be unstable against one.", "The hull is built from a list of measured and predicted phases of these elements, in the same method. Most of those were relaxed by a learned potential and then loosely by DFT, which in a few left the potential's cell as it was.", "In our tests the cohesive energies of 22 transition metals missed by 0.4 eV per atom on average, and a compound carries its elements' errors in proportion.", "The states at the Fermi level are averaged over about 0.1 eV.", "The formation energy is relative to ω-Ti (lower in r²SCAN than its usual form), bcc Nb and hcp Ru.", "Our list of phases has no other structure of this formula, so none was compared."], "values": {"formation_energy_eV_per_atom": -0.062, "energy_above_hull_meV_per_atom": 224, "cohesive_energy_eV_per_atom": 5.89, "band_gap_eV": 0.0, "states_at_fermi_level_per_eV_per_atom": 0.55, "unenhanced_sommerfeld_coefficient_mJ_per_K2_per_mol_of_atoms": 1.31, "density_g_per_cm3": 7.41, "volume_Å3_per_atom": 17.76, "magnetic_order": "none", "dimensions_of_bonding": 3, "is_polar": false, "nearest_neighbours_Å": {"Nb–Ru": 2.61, "Ti–Nb": 3.0}, "neighbours": {"Ti": "9 Nb (3 at 3.00 and 6 at 3.14 Å), 4 Ti (1 at 3.11 and 3 at 3.31 Å) and 3 Ru at 3.19 Å", "Nb": "2 Ru at 2.61 Å, 4 Nb (2 at 2.69 and 2 at 2.77 Å) and 6 Ti (2 at 3.00 and 4 at 3.14 Å) [icosahedron]", "Ru": "6 Nb at 2.61 Å and 6 Ti at 3.19 Å [distorted icosahedron]"}, "lowest_mixture_of_other_formulas": [{"formula": "Ti2Ru", "space_group": "Cmcm", "share_of_atoms": 0.5, "formation_energy_eV_per_atom": -0.573, "structure_is_from": "OQMD"}, {"formula": "Nb", "share_of_atoms": 0.5}], "energy_above_that_mixture_meV_per_atom": 224}, "structure": {"cell": {"a": 5.46, "c": 8.254}, "sites": [["Ti", "4f", "1/3", "2/3", 0.0614], ["Nb", "6h", 0.8307, 0.6614, 0.25], ["Ru", "2a", 0, 0, 0]], "relaxed_in": "r²SCAN", "before_relaxation": {"source": "a guess, made by putting other elements into a known structure and scaling its cell", "space_group": "P6_3/mmc", "cell": {"a": 5.358, "c": 8.306}, "sites": [["Ti", "4f", "1/3", "2/3", 0.0598], ["Nb", "6h", 0.8312, 0.6624, 0.25], ["Ru", "2a", 0, 0, 0]]}}, "notes_on_the_results": {"notes": ["No lower state came from starting with parallel or opposed spins."]}, "run_times": {"relaxation_and_ground_state": ["The learned potential PET-MAD, first guess at the structure, which DFT may not use (12 atoms): 9 s on 4 vCPUs (AMD EPYC).", "r²SCAN single point, 10 runs (12 atoms): from 7 s (240 k-points, light settings) to 94 s (245 k-points, spin-polarised, light settings) on 4 vCPUs, summing to 6.7 min.", "r²SCAN single point, 2 runs (24 atoms, 120 k-points, spin-polarised, light settings): 42 to 44 s each on 16 vCPUs (AMD EPYC).", "r²SCAN relaxation (12 atoms, 245 k-points, 5 steps): 16 s on 16 vCPUs (Intel Xeon).", "r²SCAN single point with band energies (12 atoms, 245 k-points, bands at 95 k-points): 13 s on 16 vCPUs (AMD EPYC).", "Together these used 58 vCPU-minutes."]}}